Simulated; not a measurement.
{"formula": "LiAlO2", "space_group": "P4_12_12", "property": "relaxed structure and ground state", "method": {"name": "optB88-vdW", "program": "VASP 6.6.1", "in_general": "The crystal is relaxed with density functional theory in VASP, a plane-wave PAW code, using optB88-vdW, a nonlocal van der Waals functional, with spin. DFT starts from a learned potential's guess (PET-MAD or PET-OMat) where that lies near the starting structure, and from the starting structure too where the guess goes far. A few collinear magnetic orders are tried wherever a moment survives, and the relaxation keeps the starting symmetry unless such an order lowers it. All this is at 0 K, for perfectly ordered crystals, without zero-point energy, spin–orbit coupling or a Hubbard U. VASP gives the energies, forces and stresses, and our own optimiser moves the atoms and the cell, with the stress corrected for the finite cutoff."}, "values": {"volume_Å3_per_atom": 10.57, "density_g_per_cm3": 2.59, "formation_energy_eV_per_atom": -3.006, "band_gap_eV": 4.8, "least_direct_gap_eV": 4.8, "magnetic_order": "none"}, "structure": {"cell": {"a": 5.192, "c": 6.275}, "sites": [["Li", "4a", 0.1865, 0.1865, 0], ["Al", "4a", 0.8245, 0.8245, 0], ["O", "8b", 0.1653, 0.7926, 0.9794]], "relaxed_in": "optB88-vdW", "starting_structure": "a measured one from the Crystallography Open Database", "before_relaxation": {"space_group": "P4_12_12", "cell": {"a": 5.159, "c": 6.27}, "sites": [["Li", "4a", 0.1864, 0.1864, 0], ["Al", "4a", 0.8261, 0.8261, 0], ["O", "8b", 0.1631, 0.7903, 0.9774]]}}, "measured": ["Measured at 345 K: a = 5.159 Å and c = 6.270 Å (Wiedemann et al., Chemistry of Materials, 2016; COD 4002659). The relaxed volume is 1.4% larger. In the measured cell, the relaxed fractional coordinates put every atom within 0.03 Å of its measured place."], "notes_on_the_results": {"notes": ["Relaxed LiAlO₂: space group P4_12_12, 16 atoms in the primitive cell, 10.57 Å³ per atom, 2.59 g/cm³", "Neighbours: Li has 4 O (2 at 1.94 and 2 at 2.05 Å) [LiO₄, with angles of 84, 111 and 123°]. Al has 4 O (2 at 1.77 and 2 at 1.78 Å) [AlO₄ tetrahedron, angles 101 to 112°]. O has 2 Al at 1.77 and 1.78 Å and 2 Li at 1.94 and 2.05 Å. The shortest Li–Al distance is 2.66 Å, Li–Li 3.10 Å and Al–Al 3.13 Å.", "Formation energy: −3.006 eV per atom, from bcc Li (space group Im-3m), fcc Al (space group Fm-3m) and O₂ molecules.", "Magnetism: no moments survive from a start with parallel spins.", "Band gap (optB88-vdW): 4.80 eV, direct, at Γ."]}, "run_times": {"this_calculation": ["VASP, optB88-vdW single point, 2 runs (16 atoms): 46 s (108 k-points) and 3.3 min (36 k-points, spin-polarised, light settings) on 32 vCPUs.", "The learned potential PET-OMat, finite-difference Hessian to precondition DFT's relaxation (16 atoms): 12 s on 4 vCPUs (Intel Xeon).", "VASP, optB88-vdW relaxation (16 atoms, 36 k-points, 3 steps): 47 s on 32 vCPUs (Intel Xeon).", "VASP, optB88-vdW single point with band energies (16 atoms, 54 k-points, bands at 45 k-points): 32 s on 32 vCPUs (AMD EPYC).", "Together these used 2.9 vCPU-hours."]}}